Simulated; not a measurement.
{"formula": "CaSbF5", "space_group": "Cc", "property": "effective masses", "method": {"name": "r²SCAN without spin–orbit coupling or phonons, as the bare bands' conductivity masses, averaged over each edge's carriers at 300 K", "program": "The DFT code and BoltzTraP2 26.3.1", "known_error": "We have no test on bands as narrow as its holes', whose masses depend strongly on the functional, and whose real carriers often hop as small polarons, while in our tests the electrons' masses of 12 semiconductors were 8% off HSE06's."}, "notes": ["A carrier's mass is the harmonic mean over directions.", "The distance to the next band is the least at one k-point, among the states within 0.1 eV of the edge.", "Spin–orbit coupling on its heavy atoms can change the masses markedly.", "Values are capped at 50 mₑ. A heavier mass is only rough, and the interpolation's noise can make it far too light.", "Coordinates of k are in the reciprocal axes of the conventional cell.", "The remaining notes are on the crystal's structure and ground state.", "The gap of a halide in r²SCAN is typically 25 to 35% too narrow, by our tests."], "values": {"electron_mass_mₑ": 1.1, "electron_masses_by_direction_mₑ": {"along b": 0.84, "at 6° from c": 1.1, "at 6° from the normal to the bc plane": 1.6}, "electron_density_of_states_mass_mₑ": 1.7, "effective_density_of_conduction_states_at_300_K_per_cm3": 5.8e+19, "conduction_bottom_at": "zone-boundary point k = (0.5, 0.5, 0)", "distance_to_the_next_conduction_band_eV": 0.78, "hole_mass_mₑ": 5.9, "hole_masses_by_direction_mₑ": {"along c": 2.0, "normal to the bc plane": "over 50", "along b": "over 50"}, "hole_density_of_states_mass_mₑ": 16, "effective_density_of_valence_states_at_300_K_per_cm3": 1.6e+21, "valence_top_at": "zone-boundary point k = (1, 0, 0)", "distance_to_the_next_valence_band_eV": 0.14}, "structure": {"cell": {"a": 8.476, "b": 6.852, "c": 8.442, "beta": 108.54}, "sites": [["Ca", "4a", 0, 0.0042, 0], ["Sb", "4a", 0.013, 0.4555, 0.7748], ["F", "4a", 0.0238, 0.122, 0.7554], ["F", "4a", 0.2315, 0.4984, 0.9799], ["F", "4a", 0.2615, 0.0773, 0.1513], ["F", "4a", 0.4439, 0.1603, 0.4585], ["F", "4a", 0.4496, 0.2151, 0.8579]], "relaxed_in": "r²SCAN", "starting_structure": "a calculated one from the Alexandria database"}, "ground_state": {"method": "r²SCAN", "program": "dft", "energy_above_hull_meV_per_atom": 61, "magnetic_order": "none"}, "notes_on_the_results": {"notes": ["Holes, whose edge lies at the zone-boundary point k = (1, 0, 0): 2.04 mₑ along c, 89 normal to the bc plane and 110 along b, with a harmonic mean of 5.88. Their density-of-states mass, with all bands and valleys, is 16.3 mₑ. At the edge's own wavevector, the next band lies 0.34 eV lower. Among the states within 0.1 eV of the edge, that vertical distance falls to about 0.14 eV.", "The remaining notes are on the crystal's structure and ground state.", "Another structure of this formula, one from the Materials Project in space group Cmcm, lies 51 meV per atom below the crystal."]}, "run_times": {"this_property": ["r²SCAN single point with band energies, 5 runs (14 atoms, 48 k-points): from 13 s (bands at 74 k-points) to 32 s (bands at 320 k-points) on 16 vCPUs (AMD EPYC), summing to 2.0 min.", "r²SCAN single point with band energies (14 atoms, 48 k-points, bands at 1 k-point): 12 s on 4 vCPUs (Intel Xeon).", "BoltzTraP2, band interpolation and Boltzmann transport (14 atoms, 3 bands, 587 irreducible k-points): 5 s on 4 vCPUs (AMD EPYC).", "Together these used 33 vCPU-minutes."]}}